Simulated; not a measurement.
{"material": "amorphous SiO₂/largely crystalline HfO₂ with an oxide layer of 50% B and 50% Bi", "family": "dipole layers between amorphous silica and largely crystalline hafnia", "design": {"dopant": "Bi", "codopant": "B", "share": 50}, "added_cations_1e14_per_cm2": {"B": 3.63, "Bi": 3.63}, "method": "Learned potentials made this structure. NEP89 quenched the two films, and PET-MAD relaxed them, and then, with every mass set to 25 u, melted the middle of the stack at 5000 K, held it at 3200 K for 4.5 ps, cooled it to 1400 K in 9 ps and then to 100 K, and relaxed it. r²SCAN at 500 eV (PAW, Γ point, dipole correction) then relaxed it for up to 12 steps, towards 0.12 eV/Å. Atoms tagged 0 stayed where the potentials put them, and those tagged 2 moved as one body. The undoped stacks' and crystalline oxides' values were calculated beforehand in the DFT code, with the same PAW files. A threshold shift is the vacuum step of a blank, which is the same stack with a layer of HfO₂, less this stack's.", "check_against_measurements": "This method missed its check: for six elements, differences between mean shifts were 0.32 V off, where 0.25 was allowed and predicting no change gives 0.44. That supports a large change's direction, and not its size. The other quantities are unchecked. No measured shift was compared for B. No measured shift was compared for Bi.", "limits": "There is no silicon channel, gate metal or fixed charge, and the layer was put at the interface by hand. The potentials have no explicit long-range electrostatics. PET-MAD's energies favour large dipoles more than r²SCAN's do, so it probably exaggerates differences between layers. The slab's free faces can set its gap. The melt's height is fixed by an assumed volume for each oxide, which the added thickness mostly repeats.", "note": "This is one small glass. Its step scatters from glass to glass by 0.6 to 1.2 V, depending on the layer, so only the mean of many is a prediction. A state's shares are as the DFT code divides it among the atoms, and another division would give other shares.", "zero_of_the_shifts": "The blank only adds HfO₂ to HfO₂, which should shift nothing, yet its vacuum step lies 0.26 ± 0.05 V from that of the stack with no layer, for an unknown cause. So the zero of these shifts is unsure by about that much, and those from the blank were mostly more negative than the measured ones.", "threshold_shift_of_all_cells_V": {"mean": -0.601, "standard_error": 0.066, "cells": 128, "mean_from_the_stack_with_no_layer": -0.336}, "r2SCAN": {"vacuum_step_hafnia_less_silica_eV": -0.819, "slab_gap_eV": 3.772, "highest_filled_state_shares": {"O": 0.96, "Si": 0.0, "Hf": 0.04, "B": 0.0, "Bi": 0.0}, "lowest_empty_state_shares": {"O": 0.43, "Si": 0.01, "Hf": 0.05, "B": 0.01, "Bi": 0.5}, "threshold_shift_V": -0.609, "largest_force_left_eV_per_angstrom": 0.057, "dopants": {"B": {"effective_coordination_number": 2.96, "oxygen_bond_angstrom": 1.376, "share_of_its_oxygens_on_Si": 0.17, "share_of_its_oxygens_on_Hf": 0.67}, "Bi": {"effective_coordination_number": 3.76, "oxygen_bond_angstrom": 2.201, "share_of_its_oxygens_on_Si": 0.21, "share_of_its_oxygens_on_Hf": 0.64}}, "Si_O_Si_bridges": 44, "oxygens_on_one_Si": 8, "O_O_bonds": 0}, "structure_from_the_learned_potentials": {"cell_angstrom": [10.5, 10.5, 29.0], "elements": "O Si Si Si O O O Si O O O Si Si O Si O Si Si Si O Si O O Si O O O Si Si O O O O O Si O O Si O O Si O O O O Si O O Si O O O O Si O Si O O O Si Si O O Si O O O O O O O O O O O O O O O Hf O O O Hf O O O Hf O O Hf O Hf O O O O Hf O O O Hf O O Hf O O Hf Hf Hf O O O Hf O Hf O O O O O Hf Hf Hf Hf O O O Hf Hf O O Hf O O O Hf Hf Hf O Hf O O O B O B O O O B O O O Bi Bi O B O Bi O O Bi O", "tags": "00111100000110111001000110100110001110100111110011010100111110001101111012212111111212121221211121122221122121122121221212122111122212221121222111111111111111111111", "positions_angstrom": [[3.377, 3.662, 5.858], [4.443, 4.417, 6.841], [7.303, 6.771, 8.894], [2.9, 0.236, 12.349], [7.145, 7.681, 12.47], [0.503, 5.18, 14.459], [4.053, 10.207, 8.306], [3.452, 9.07, 7.303], [10.32, 10.194, 5.671], [0.429, 7.787, 6.954], [9.6, 4.135, 7.169], [6.072, 7.722, 11.231], [4.852, 10.333, 9.816], [0.727, 4.237, 5.214], [4.394, 4.502, 14.853], [3.664, 0.04, 10.914], [2.218, 8.246, 13.957], [1.226, 7.245, 8.303], [0.24, 4.218, 8.288], [4.662, 5.212, 13.394], [5.361, 7.169, 6.786], [0.87, 9.965, 8.126], [9.397, 2.346, 5.18], [9.664, 8.454, 10.072], [0.557, 1.599, 9.828], [4.699, 8.564, 6.399], [7.78, 3.075, 10.712], [9.644, 3.925, 5.582], [10.428, 0.563, 8.801], [2.132, 9.366, 12.784], [9.507, 10.065, 9.763], [4.219, 6.012, 6.719], [7.773, 5.666, 7.813], [6.551, 6.678, 5.794], [1.162, 2.392, 11.084], [5.117, 3.409, 10.694], [9.894, 4.163, 9.633], [0.819, 9.331, 6.626], [4.959, 3.011, 14.966], [2.749, 7.837, 8.141], [1.814, 3.294, 6.06], [8.536, 7.776, 9.117], [1.73, 1.37, 12.174], [0.864, 8.024, 14.804], [4.978, 5.376, 16.098], [3.817, 6.15, 12.349], [6.019, 4.172, 6.449], [0.948, 5.666, 8.399], [6.297, 2.314, 10.91], [5.883, 1.116, 9.831], [9.992, 1.498, 7.548], [9.496, 7.944, 11.615], [1.41, 1.772, 5.65], [3.784, 4.024, 10.028], [2.364, 9.515, 6.175], [7.235, 5.285, 6.304], [4.66, 7.451, 11.921], [2.385, 3.248, 10.417], [0.611, 7.872, 9.662], [9.122, 3.949, 11.017], [8.607, 6.907, 12.517], [4.112, 3.984, 8.366], [5.928, 7.349, 8.314], [10.37, 1.303, 5.966], [6.708, 6.454, 10.377], [10.367, 3.172, 11.825], [1.483, 3.366, 7.658], [6.368, 1.764, 12.396], [5.812, 9.077, 10.344], [8.782, 5.342, 11.848], [3.53, 5.406, 10.912], [8.346, 4.826, 5.187], [10.137, 4.299, 18.422], [3.394, 5.31, 22.002], [10.393, 0.059, 21.999], [8.756, 1.758, 20.097], [6.892, 7.838, 21.812], [2.054, 10.443, 16.208], [1.462, 5.677, 16.432], [3.384, 8.002, 19.739], [5.093, 6.524, 20.128], [1.641, 1.323, 20.158], [8.966, 5.053, 16.464], [10.394, 3.836, 23.388], [7.965, 2.308, 15.102], [8.642, 2.543, 23.759], [4.476, 0.024, 16.208], [1.643, 1.173, 22.282], [6.537, 6.58, 17.943], [5.142, 7.795, 23.767], [3.394, 3.835, 23.385], [5.25, 9.075, 19.763], [5.145, 1.172, 22.282], [9.09, 0.452, 16.054], [1.571, 6.625, 20.183], [5.28, 3.802, 19.398], [3.392, 2.584, 21.798], [8.392, 9.979, 17.623], [5.134, 1.36, 20.074], [1.647, 4.983, 23.819], [3.393, 0.057, 21.996], [8.643, 6.428, 22.299], [1.642, 2.542, 23.753], [2.606, 6.813, 13.232], [10.212, 6.878, 15.889], [8.644, 10.239, 23.816], [10.394, 5.312, 22.006], [6.869, 7.719, 19.689], [10.392, 9.092, 23.394], [1.68, 10.48, 18.511], [6.468, 9.149, 17.396], [5.143, 2.541, 23.754], [10.386, 2.588, 21.801], [1.541, 5.444, 18.533], [5.144, 4.982, 23.817], [10.242, 8.077, 19.659], [10.384, 7.839, 21.813], [8.64, 7.796, 23.774], [0.663, 1.789, 17.876], [6.892, 2.586, 21.799], [3.323, 9.319, 18.202], [8.643, 1.176, 22.284], [6.921, 2.478, 19.541], [5.145, 6.424, 22.296], [6.895, 3.835, 23.387], [10.343, 9.691, 18.248], [1.587, 9.096, 19.994], [7.836, 3.807, 18.262], [5.039, 0.006, 18.286], [3.393, 9.091, 23.391], [6.895, 5.311, 22.004], [1.644, 10.238, 23.813], [0.08, 2.64, 19.658], [5.142, 10.238, 23.814], [1.64, 7.796, 23.766], [8.645, 4.984, 23.82], [4.843, 5.376, 18.18], [3.438, 2.789, 19.621], [6.893, 9.09, 23.393], [6.926, 1.004, 18.158], [1.643, 6.425, 22.296], [6.894, 0.058, 21.999], [3.391, 7.836, 21.811], [8.636, 6.712, 20.193], [1.622, 5.076, 15.223], [8.33, 9.115, 19.506], [9.098, 1.653, 15.488], [8.665, 8.144, 16.518], [3.375, 1.395, 18.183], [3.823, 0.744, 13.544], [3.322, 9.906, 15.821], [2.739, 4.374, 14.877], [3.358, 8.759, 15.042], [8.878, 6.701, 14.104], [1.89, 2.089, 16.153], [9.081, 4.096, 14.404], [10.288, 2.392, 15.241], [8.927, 4.394, 17.721], [0.135, 6.993, 17.999], [5.763, 1.19, 14.328], [1.649, 3.896, 19.954], [3.286, 6.628, 18.267], [6.677, 7.515, 16.053], [3.153, 4.111, 18.015]]}, "structure_after_r2SCAN": {"cell_angstrom": [10.5, 10.5, 29.0], "elements": "O Si Si Si O O O Si O O O Si Si O Si O Si Si Si O Si O O Si O O O Si Si O O O O O Si O O Si O O Si O O O O Si O O Si O O O O Si O Si O O O Si Si O O Si O O O O O O O O O O O O O O O Hf O O O Hf O O O Hf O O Hf O Hf O O O O Hf O O O Hf O O Hf O O Hf Hf Hf O O O Hf O Hf O O O O O Hf Hf Hf Hf O O O Hf Hf O O Hf O O O Hf Hf Hf O Hf O O O B O B O O O B O O O Bi Bi O B O Bi O O Bi O", "tags": "00111100000110111001000110100110001110100111110011010100111110001101111012212111111212121221211121122221122121122121221212122111122212221121222111111111111111111111", "positions_angstrom": [[3.377, 3.662, 5.858], [4.443, 4.417, 6.841], [7.304, 6.771, 8.887], [2.89, 0.14, 12.288], [7.16, 7.646, 12.435], [0.521, 4.887, 14.076], [4.053, 10.207, 8.306], [3.452, 9.07, 7.303], [10.32, 10.194, 5.671], [0.429, 7.787, 6.954], [9.6, 4.135, 7.169], [6.082, 7.716, 11.204], [4.875, 10.321, 9.775], [0.727, 4.237, 5.214], [4.432, 4.264, 14.489], [3.703, 0.058, 10.874], [2.212, 8.033, 13.686], [1.226, 7.245, 8.303], [0.24, 4.218, 8.288], [4.726, 5.091, 13.102], [5.361, 7.169, 6.786], [0.87, 9.965, 8.126], [9.397, 2.346, 5.18], [9.658, 8.457, 10.057], [0.626, 1.558, 9.81], [4.699, 8.564, 6.399], [7.744, 3.042, 10.614], [9.644, 3.925, 5.582], [10.428, 0.563, 8.801], [2.105, 9.241, 12.595], [9.497, 10.071, 9.757], [4.219, 6.012, 6.719], [7.773, 5.666, 7.813], [6.551, 6.678, 5.794], [1.167, 2.345, 11.093], [5.065, 3.282, 10.691], [9.922, 4.069, 9.613], [0.819, 9.331, 6.626], [5.083, 2.812, 14.613], [2.749, 7.837, 8.141], [1.814, 3.294, 6.06], [8.525, 7.786, 9.102], [1.745, 1.314, 12.172], [0.897, 7.778, 14.572], [4.992, 5.122, 15.741], [3.85, 6.078, 12.144], [6.019, 4.172, 6.449], [0.948, 5.666, 8.399], [6.298, 2.229, 10.804], [5.908, 1.089, 9.672], [9.992, 1.498, 7.548], [9.493, 7.91, 11.585], [1.41, 1.772, 5.65], [3.781, 3.961, 9.987], [2.364, 9.515, 6.175], [7.235, 5.285, 6.304], [4.665, 7.44, 11.876], [2.365, 3.258, 10.46], [0.604, 7.88, 9.65], [9.094, 3.876, 10.95], [8.602, 6.816, 12.411], [4.112, 3.984, 8.366], [5.928, 7.349, 8.314], [10.37, 1.303, 5.966], [6.699, 6.437, 10.356], [10.302, 3.058, 11.785], [1.483, 3.366, 7.658], [6.433, 1.536, 12.22], [5.841, 9.083, 10.336], [8.766, 5.308, 11.67], [3.609, 5.429, 10.674], [8.346, 4.826, 5.187], [10.258, 3.854, 18.062], [3.522, 4.78, 21.581], [10.521, -0.472, 21.578], [8.885, 1.253, 19.652], [7.021, 7.307, 21.391], [2.241, 10.095, 15.837], [1.555, 5.24, 16.047], [3.486, 7.533, 19.342], [5.235, 6.031, 19.701], [1.768, 0.84, 19.743], [9.058, 4.692, 16.169], [10.522, 3.306, 22.967], [8.033, 1.965, 14.91], [8.77, 2.012, 23.338], [4.69, -0.45, 15.882], [1.771, 0.642, 21.861], [6.69, 6.075, 17.541], [5.271, 7.264, 23.346], [3.522, 3.304, 22.964], [5.339, 8.597, 19.441], [5.273, 0.641, 21.861], [9.203, 0.062, 15.708], [1.711, 6.137, 19.786], [5.394, 3.32, 18.994], [3.52, 2.053, 21.377], [8.529, 9.575, 17.296], [5.252, 0.876, 19.671], [1.775, 4.452, 23.398], [3.521, -0.474, 21.575], [8.772, 5.898, 21.878], [1.771, 2.011, 23.332], [2.536, 6.616, 12.92], [10.311, 6.521, 15.603], [8.772, 9.708, 23.395], [10.522, 4.782, 21.585], [6.998, 7.275, 19.257], [10.521, 8.561, 22.973], [1.799, 10.018, 18.102], [6.608, 8.647, 17.194], [5.272, 2.01, 23.333], [10.514, 2.057, 21.38], [1.668, 4.977, 18.139], [5.272, 4.451, 23.396], [10.351, 7.631, 19.288], [10.513, 7.308, 21.392], [8.769, 7.265, 23.353], [0.79, 1.342, 17.473], [7.02, 2.055, 21.378], [3.452, 8.869, 17.818], [8.771, 0.645, 21.863], [7.048, 2.014, 19.142], [5.274, 5.893, 21.874], [7.023, 3.304, 22.966], [10.465, 9.25, 17.872], [1.708, 8.627, 19.593], [7.953, 3.372, 17.908], [5.169, -0.472, 17.963], [3.522, 8.56, 22.97], [7.024, 4.78, 21.583], [1.773, 9.707, 23.392], [0.206, 2.171, 19.255], [5.27, 9.707, 23.393], [1.769, 7.265, 23.345], [8.773, 4.453, 23.399], [4.969, 4.936, 17.821], [3.565, 2.322, 19.224], [7.022, 8.559, 22.972], [7.021, 0.574, 17.743], [1.772, 5.894, 21.875], [7.022, -0.473, 21.578], [3.519, 7.305, 21.39], [8.75, 6.233, 19.764], [1.665, 4.722, 14.797], [8.471, 8.68, 19.178], [9.196, 1.295, 15.214], [8.765, 7.763, 16.255], [3.498, 0.967, 17.76], [3.808, 0.549, 13.524], [3.495, 9.536, 15.464], [2.786, 4.054, 14.388], [3.47, 8.397, 14.684], [8.862, 6.472, 13.963], [2.092, 1.737, 15.83], [9.117, 3.733, 14.161], [10.357, 2.07, 14.939], [9.04, 3.986, 17.393], [0.272, 6.553, 17.648], [5.872, 0.946, 14.148], [1.785, 3.416, 19.548], [3.4, 6.17, 17.873], [6.786, 7.118, 15.697], [3.277, 3.647, 17.594]]}, "run_times": ["melt and quench of 2 cells with the learned potential PET-MAD, 64 runs (164 atoms): 2,165 to 8,249 s each on 4 vCPUs (AMD EPYC, Intel Xeon).", "r²SCAN relaxation, 128 runs (164 atoms): 113 to 926 s each on 16 vCPUs (AMD EPYC, Intel Xeon).", "HSE06 single point, 4 runs (164 atoms): 850 to 1,168 s each on 16 vCPUs (Intel Xeon)."]}